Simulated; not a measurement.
{"formula": "CsGdP4O12", "space_group": "P2_1/c", "property": "magnetic ground state among collinear orders", "method": {"name": "r²SCAN", "program": "dft", "known_error": "On compounds whose moments are Gd's in our tests, it told rightly whether a magnet has a net moment or is an antiferromagnet in 74 of 88, and gave a net moment to 14 of the 68 antiferromagnets. Its competing phases and elements may have used any of our builds. Put on one zero, their energies agreed within 0.13 meV per atom in nine of ten, but about one magnetic run in fifty ended in another state."}, "notes": ["The moments are spins alone, and a site's is that within a sphere whose radius is about 0.4 of its atom's shortest bond.", "The gap in r²SCAN is typically 20 to 30% too narrow, by our tests."], "caution": "Some of these results are doubtful; see the notes after them.", "structure": {"cell": {"a": 10.361, "b": 8.957, "c": 12.936, "beta": 123.73}, "sites": [["Cs", "4e", 0.222, 0.0635, 0.0407], ["Gd", "4e", 0.3167, 0.7266, 0.8189], ["P", "4e", 0.0311, 0.0279, 0.2862], ["P", "4e", 0.1994, 0.6071, 0.0266], ["P", "4e", 0.3273, 0.174, 0.3676], ["P", "4e", 0.3876, 0.0926, 0.7422], ["O", "4e", 0.0426, 0.5434, 0.9055], ["O", "4e", 0.0775, 0.583, 0.7263], ["O", "4e", 0.125, 0.5963, 0.2937], ["O", "4e", 0.1599, 0.1581, 0.3478], ["O", "4e", 0.1618, 0.7095, 0.0971], ["O", "4e", 0.2678, 0.0485, 0.5998], ["O", "4e", 0.2797, 0.207, 0.7582], ["O", "4e", 0.2985, 0.665, 0.9856], ["O", "4e", 0.3721, 0.0324, 0.3355], ["O", "4e", 0.4232, 0.5396, 0.3235], ["O", "4e", 0.4305, 0.2454, 0.4909], ["O", "4e", 0.4816, 0.6778, 0.7455]], "relaxed_in": "r²SCAN", "starting_structure": "a measured one from the Crystallography Open Database"}, "values": {"magnetic_order": "ferromagnetic", "kind_of_order_is_decided_in_this_method": false, "net_moment_μB_per_formula_unit": 7.0, "magnetisation_T": 0.33, "site_moments_μB": {"Gd": 6.88}}, "ground_state": {"method": "r²SCAN", "program": "dft", "energy_above_hull_meV_per_atom": 0}, "notes_on_the_results": {"notes": ["The lowest orders that were compared lie within 1 meV per magnetic atom of each other, so in this method the crystal would order only below about 10 K, if at all, unless other pairs of spins couple more strongly.", "The magnetic order is undecided, since the lowest states are too close to rank with confidence. One of them has opposed spins and no net moment, and the values are for another.", "This is the lowest state found from 11 collinear starts. With the full k-points, and relaxed only where that promised a gain, the best other state, in which the share of Gd–Gd pairs that are opposed is all at 5.75 Å, all at 6.37 Å, none at 6.48 Å and all at 7.30 Å, lies within 0.1 meV per Gd of it."]}}